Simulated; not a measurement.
{"formula": "Cr3C2", "space_group": "Pnma", "property": "relaxed structure and ground state", "method": {"name": "r²SCAN+D4", "program": "dft", "in_general": "The crystal is relaxed with density functional theory in a plane-wave PAW code, using r²SCAN+D4, with spin. That is r²SCAN, a meta-GGA functional, with the D4 correction for dispersion forces. DFT starts from a learned potential's guess (PET-MAD or PET-OMat) where that lies near the starting structure, and from the starting structure too where the guess goes far. A few collinear magnetic orders are tried wherever a moment survives, and the relaxation keeps the starting symmetry unless such an order lowers it. All this is at 0 K, for perfectly ordered crystals, without zero-point energy, spin–orbit coupling or a Hubbard U. D4 adds an attraction between pairs of atoms, whose strength goes by their elements, their numbers of neighbours and their estimated charges, and a term for triples. For many elements the pairs' strength can change abruptly with the number of neighbours, which put steps of up to 40 meV per atom in the energies of their measured crystals as we scaled the cells. Such steps turned up with Be, Na, Mg, K, Ca, Cr, Mn, Fe, Co, Ni, Rb, Sr, Tc, Ru, Pd, In, Sn, Cs, Ba, Eu, Re, Os, Tl and Pb, though seldom with some of them. Smaller ones, of up to about 7 meV per atom, also turned up with some of the other elements, most often Mo and W.", "caveats": ["In our tests, without D4, r²SCAN made most magnetic metals' net moments too large, a few by over half. A weak moment can be several times too large, and even a large one may not be real.", "r²SCAN puts the magnetic metals Cr, Fe and Co too low in energy beside many of their compounds, so one that has been made can seem unstable, most of all where that element is among its competing phases. In our tests, the formation energies of CoSb, Co₂P, Zr₂Co, HfCo₂, FeGe, FeSi and Cr₃Si lay about 0.1 to 0.2 eV per atom above measured ones, but those of Pt's alloys with Cr or Fe (CrPt₃, FePt, FePt₃ and Fe₃Pt) lay about as far below."]}, "notes": ["r²SCAN puts the magnetic metals Cr, Fe and Co too low in energy beside many of their compounds, so one that has been made can seem unstable, most of all where that element is among its competing phases. In our tests, the formation energies of CoSb, Co₂P, Zr₂Co, HfCo₂, FeGe, FeSi and Cr₃Si lay about 0.1 to 0.2 eV per atom above measured ones, but those of Pt's alloys with Cr or Fe (CrPt₃, FePt, FePt₃ and Fe₃Pt) lay about as far below.", "In our tests, without D4, r²SCAN made most magnetic metals' net moments too large, a few by over half. A weak moment can be several times too large, and even a large one may not be real.", "The dispersion term of r²SCAN+D4 can change abruptly with an atom's number of neighbours. As we scaled measured crystals' cells, this put steps of up to 41 meV per atom in the energies of some with Cr. We didn't check this crystal or its elements' references for such a step. One could make its cell and energy wrong."], "structure": {"cell": {"a": 5.523, "b": 2.789, "c": 11.463}, "sites": [["Cr", "4c", 0.022, 0.25, 0.0971], ["Cr", "4c", 0.1821, 0.25, 0.7269], ["Cr", "4c", 0.3677, 0.25, 0.9304], ["C", "4c", 0.0973, 0.25, 0.2941], ["C", "4c", 0.2347, 0.25, 0.5462]], "relaxed_in": "r²SCAN+D4", "starting_structure": "a measured one from the Crystallography Open Database", "before_relaxation": {"space_group": "Pnma", "cell": {"a": 5.533, "b": 2.829, "c": 11.472}, "sites": [["Cr", "4c", 0.0163, 0.25, 0.0983], ["Cr", "4c", 0.1808, 0.25, 0.7265], ["Cr", "4c", 0.3691, 0.25, 0.9313], ["C", "4c", 0.0993, 0.25, 0.2939], ["C", "4c", 0.2404, 0.25, 0.5469]]}}, "values": {"volume_Å3_per_atom": 8.83, "density_g_per_cm3": 6.77, "formation_energy_eV_per_atom": -0.033, "band_gap_eV": 0.0, "magnetic_order": "antiferromagnetic", "net_spin_moment_μB_per_formula_unit": 0.0, "largest_atomic_spin_moment_μB": 1.58}, "measured": ["Measured at an unlisted temperature: a = 5.533 Å, b = 2.829 Å and c = 11.472 Å (Acta Chemica Scandinavica, 1969; COD 9009906). The relaxed volume is 1.7% smaller. In the measured cell, the relaxed fractional coordinates put every atom within 0.04 Å of its measured place."], "notes_on_the_results": {"notes": ["Relaxed Cr₃C₂: space group Pnma, 20 atoms in the primitive cell, 8.83 Å³ per atom, 6.77 g/cm³", "Neighbours: Cr1 has 5 C (2 at 2.02, 2 at 2.28 to 2.30 and 1 at 2.66 Å, the nearest two 87° apart) and 11 Cr at 2.58 to 2.79 Å. Cr2 has 5 C (2 at 2.01 and 3 at 2.09 Å) and 10 Cr at 2.50 to 2.81 Å. Cr3 has 5 C (2 at 2.01, 1 at 2.04 and 2 at 2.10 Å) and 9 Cr at 2.50 to 2.79 Å. C1 has 8 Cr (7 at 2.01 to 2.30 and 1 at 2.66 Å). C2 has 7 Cr at 2.01 to 2.28 Å.", "Formation energy: −0.033 eV per atom, from antiferromagnetic bcc Cr (space group Im-3m) and graphite (space group P6_3/mmc).", "Magnetism: antiferromagnetic, with no net moment. Spins are parallel out to 2.55 Å, and opposed in all of the Cr3–Cr3 pairs at 2.57 Å and in all of the Cr1–Cr3 pairs at 2.58 Å. The spins form alternating (010) layers, 1.4 Å apart. The moments within atomic spheres, whose radii are about 0.4 of each atom's shortest bond and so grow with it, are Cr1 ±1.58, Cr2 ±0.67, Cr3 ±0.82, C1 ±0.07, C2 ±0.08 μB.", "This is the lowest state found from 69 collinear starts. On one structure close to the final one, rougher runs with fewer k-points give the states these energies in meV per Cr, by the share of pairs that are opposed: this order (none of Cr2–Cr3 at 2.50 Å, none at 2.55 Å, all of Cr3–Cr3 at 2.57 Å and all of Cr1–Cr3 at 2.58 Å), −62; all of Cr2–Cr3 at 2.50 Å, none at 2.55 Å, half of Cr3–Cr3 at 2.57 Å and half of Cr1–Cr3 at 2.58 Å, −23; none of Cr2–Cr3 at 2.50 Å, none at 2.55 Å, none of Cr3–Cr3 at 2.57 Å and all of Cr1–Cr3 at 2.58 Å (0.3 to 1.1 μB on Cr), −17.1; parallel (0.1 μB on Cr), 0. With each relaxed and with the full k-points, this state lies 44 meV per Cr below the state without moments. The list leaves out further states, from −1.7 up.", "Band gap (r²SCAN+D4): none, so it is a metal. The density of states at the Fermi level, averaged over about 0.1 eV, is 0.47 per eV per atom."]}, "run_times": {"this_calculation": ["r²SCAN+D4 single point, 3 runs (20 atoms): from 28 s (200 k-points, light settings) to 4.9 min (48 k-points, spin-polarised) on 4 vCPUs, summing to 8.7 min.", "r²SCAN+D4 single point, 70 runs: from 11 s (20 atoms, 546 k-points) to 6.6 min (20 atoms, 200 k-points, spin-polarised, light settings) on 16 vCPUs, summing to 2.3 h.", "r²SCAN+D4 relaxation, 6 runs (20 atoms): from 69 s (252 k-points, 7 steps) to 21 min (200 k-points, spin-polarised, 13 steps) on 16 vCPUs, summing to 56 min.", "r²SCAN+D4 single point with band energies (20 atoms, 546 k-points, bands at 236 k-points, spin-polarised): 2.2 min on 16 vCPUs (AMD EPYC).", "Together these used 53 vCPU-hours."]}}